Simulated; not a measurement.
{"formula": "BaZrO3", "space_group": "Pm-3m", "property": "point defect", "of": {"defect": "Zr on Ba's site"}, "method": {"name": "DD-RSH-CAM supercell at one k-point, with the atoms held where r²SCAN left them after a search in PBEsol, and corrected for its size", "program": "VASP 6.6.1, with our DFT code for the band gap and the permittivities, and pydefect 0.10.1 for the correction", "known_error": "This sort of defect wasn't checked systematically, but donors' levels deeper than 0.1 eV were 0.4 eV from measured ones on average, and anion vacancies' 0.2 eV."}, "notes": ["VASP then ran DD-RSH-CAM on six of the defect's structures and on the perfect cell, with the atoms held. Those are the states that were stable in r²SCAN or might become so, and the hybrid hasn't tested any other charge. The valence-band top is the perfect cell's highest level, moved by r²SCAN's step from its k-point to the true top, and the gap of 5.8 eV is DD-RSH-CAM's by our DFT code. DD-RSH-CAM's share of exact exchange falls from 100% at short range to 22% at long range, which is the inverse of the crystal's electronic permittivity, and is half way between at 0.3 Å. Where a band edge is made of d levels whose shell isn't full, DD-RSH-CAM's gap can be far too wide: by 1 to 3 eV in the monoxides from MnO to NiO (Liu et al., 2020, J. Phys.: Condens. Matter 32, 015502). In our tests it is 0.7 eV too wide in TiO₂, whose shell is empty, and in LiCoO₂, whose cobalt has no moment, it is 6.5 eV where HSE06 gives 4.2.", "Where Zr has a partly filled d or f shell, its levels are less sure, since its structures and spins are r²SCAN's, and a hybrid too can misplace such a shell.", "Each charge's spin was chosen in PBEsol, at a k-point that splits degenerate levels, so a higher one may be the true one. Places off the site weren't searched at a charge of +2, and so small an ion may lie lower at one. Only the nearest neighbours are listed, so longer bonds may be left out.", "The remaining notes are on the crystal's structure and ground state.", "The gap in r²SCAN is typically 20 to 30% too narrow, by our tests."], "caution": "Some of these results are doubtful; see the notes after them.", "values": {"host_band_gap_eV": 5.82, "stable_charges": [2, 1, 0, -1], "transition_levels": [{"charges": "+2/+1", "above_valence_band_eV": 4.58, "below_conduction_band_eV": 1.24}, {"charges": "+1/0", "above_valence_band_eV": 5.27, "below_conduction_band_eV": 0.54}, {"charges": "0/-1", "above_valence_band_eV": 5.32, "below_conduction_band_eV": 0.49}]}, "structure": {"cell": {"a": 4.205}, "sites": [["Ba", "1a", 0, 0, 0], ["Zr", "1b", 0.5, 0.5, 0.5], ["O", "3c", 0, 0.5, 0.5]], "relaxed_in": "r²SCAN", "starting_structure": "a measured one from the Crystallography Open Database"}, "ground_state": {"method": "r²SCAN", "program": "our DFT code", "energy_above_hull_meV_per_atom": 0, "magnetic_order": "none"}, "notes_on_the_results": {"notes": ["Charges from +2 to −2 were calculated, in a supercell of 60 atoms whose images lie 10.3 Å apart. There, at one mean-value k-point, away from Γ, VASP relaxed 16 defect structures with PBEsol, and then, with r²SCAN, the best at each charge that the defect held. A relaxation stops, often at its first step in the second functional, once it is predicted to gain under 4 meV more in the first or 8 meV in the second, and that gain is counted. One that runs out of steps may have up to 50 meV left. The size correction (after Kumagai and Oba) uses a static permittivity of 54.", "As the Fermi level rises through the gap, the defect's charge goes from +2 to +1, then 0, then −1. (+2/+1) lies 4.58 eV above the valence-band top and 1.24 eV below the conduction-band bottom. (+1/0) lies 5.27 eV above the valence-band top and 0.54 eV below the conduction-band bottom. (0/−1) lies 5.32 eV above the valence-band top and 0.49 eV below the conduction-band bottom.", "Counting from the valence-band top, the study from r²SCAN's energies, in HSE06's gap of 4.7 eV, has (+2/+1) at 3.63 eV; (+1/−1) unsettled at 4.68 eV. That puts (+2/+1) 1.05 eV below HSE06's conduction-band bottom. That study's energy at a charge of +1 isn't plain r²SCAN's, whose self-interaction tends to spread a carrier. The trapped electron's energy is taken from its orbital, as calculated in the same structure without that carrier. Not all of that study's levels are settled.", "At a charge of +2, it has 6 O at 2.06 to 2.29 Å, where Ba had 12 O at 2.97 Å, and lies 0.9 Å off the site. At a charge of +1, with one unpaired electron and 90% of the atoms' spin on one Zr, it has 6 O at 2.18 to 2.63 Å, where Ba had 12 O at 2.97 Å, and lies 0.9 Å off the site. At a charge of 0, with two unpaired electrons and 79% of the atoms' spin on one Zr, it has 6 O at 2.25 to 2.61 Å, where Ba had 12 O at 2.97 Å, and lies 1.0 Å off the site. At a charge of −1, with one unpaired electron and 78% of the atoms' spin on one Zr, it has 4 O at 2.26 Å, where Ba had 12 O at 2.97 Å, and lies 1.2 Å off the site.", "At a charge of +2, DD-RSH-CAM leaves a force of 0.8 eV/Å, net of any in the perfect cell, on an atom, so that state might gain up to some tenths of an eV by relaxing. With self-interaction taken out, the study in r²SCAN traps an electron 1.05 eV from the conduction-band bottom, at a charge of +1. Methods can differ by half an eV or more on such a carrier, even on one structure.", "The charge 0 is stable by only 0.03 eV, which is within this method's error, so it may not be stable at all."]}, "run_times": {"this_property": ["Our DFT code, r²SCAN DFPT permittivity and Born charges with their ground state (5 atoms, 128 k-points, 128-point k-mesh for the density and further k-points of its own for the field's response): 9 s on 4 vCPUs (Intel Xeon).", "Our DFT code, RPA@r²SCAN dielectric matrix at one q-point with its ground state (5 atoms, 2×2×2 k-mesh, 667 empty bands, 150 eV screening cutoff): 4 s on 4 vCPUs (AMD EPYC).", "Our DFT code, DD-RSH-CAM single point (5 atoms, 5×5×5 k-mesh): 9 s on 16 vCPUs (AMD EPYC).", "Our DFT code, DD-RSH-CAM's screened stand-in single point with band energies (5 atoms, 5×5×5 k-mesh, bands at 1 k-point): 11 s on 16 vCPUs (AMD EPYC).", "Our DFT code, r²SCAN single point (5 atoms, 128 k-points): 2 s on 4 vCPUs (AMD EPYC).", "Our DFT code, HSE06 single point with band energies (5 atoms, 5×5×5 k-mesh, bands at 1 k-point): 8 s on 16 vCPUs (AMD EPYC).", "Our DFT code, r²SCAN single point with band energies (5 atoms, 256 k-points, bands at 4 k-points): 4 s on 4 vCPUs (AMD EPYC).", "Our DFT code, r²SCAN DFPT Γ-point phonons, permittivity and Born charges with their ground state (5 atoms, 128 k-points, 128-point k-mesh for the density and further k-points of its own for the field's response): 17 s on 4 vCPUs (AMD EPYC).", "pydefect, finite-size charge corrections, 24 runs: 2 to 4 s each on 4 vCPUs (AMD EPYC), summing to 61 s.", "Its runs, timed or not, include those on the perfect crystal, and the semilocal search for the defect's structures."]}}